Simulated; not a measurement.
{"material": "amorphous Zr₆₂Al₁₆Ta₁₄Y₈ oxide", "family": "amorphous high-κ oxides", "design": {"base": "Zr", "second": "Ta", "second_percent": 14, "third": "Y", "third_percent": 8, "fourth": "Al", "fourth_percent": 16, "nitrogen": 0}, "nominal_atomic_percent": {"Al": 5.42, "O": 66.1, "Ta": 4.75, "Y": 2.71, "Zr": 21.02}, "method": "One cell of this glass, which learned potentials quenched from the melt and DFT then relaxed. One cell's values scatter about the glass's. Springs kept the hot anions from pairing. So fast a quench leaves more disorder than a real glass has, and the composition may really crystallise or unmix. VASP then calculated the cells in r²SCAN+rVV10 at one k-point, without spin. A cell counts as relaxed if no force is over 0.15 eV/Å. A learned potential proposes how the ions follow a strain or a field, and directions in which it slides are pinned. That can leave one cell's modulus a fifth too high. The moduli are Voigt's averages, an upper bound. Neighbours are counted within 1.32 times the cation's usual distance to its three nearest anions, and their means are over the cations. The mean bond length averages each kind of bond's median. The formation energy is from the elements' crystals and molecules, whose runs had their own cutoff and k-meshes, with no correction. The electrons' responses are plain r²SCAN's. The spectrum is of independent electrons on a finer mesh, with the empty bands raised by HSE06's shift. Tauc's line is fitted where α is 30,000 to 200,000 per cm, and no gap is given where it ends well below the cells' lowest transitions. The index is at 633 nm, from ε∞ in a finite field, with that spectrum's dispersion.", "check_against_measurements": {"summary": "Against measurements on dense films and bulk glasses of oxides and oxynitrides, this method's mean error, and its root-mean-square error in a change, were: density 1% low and 5% (45 cases); Young's modulus 18% low and 21% (29 cases); index 1% high and 3% (34 cases); dielectric constant κ 3% low and 37% (76 cases); Tauc gap 13% low and 23% (31 cases, and 1 with no value). Over amorphous materials of all sorts, they were 1% high and 2% for 50 bond lengths, and 1% high and 13% for 53 coordination numbers. No formation energy or thermal conductivity was compared.", "properties": {"density": {"bar": "met", "least_change_taken_as_resolved": "12%"}, "Young's modulus": {"bar": "missed, with an error in a change of 21% (23% among films), against a bar of 11% and 64% for predicting no change", "least_change_taken_as_resolved": "26%"}, "refractive index": {"bar": "missed, with an error in a change of 4.1% among films, against a bar of 3.5% and 19% for predicting no change", "least_change_taken_as_resolved": "7%"}, "dielectric constant κ": {"bar": "missed, with an error in a change of 37% (45% among films), against a bar of 15% and 90% for predicting no change", "least_change_taken_as_resolved": "57%"}, "Tauc gap": {"bar": "missed, with an error in a change of 23%, against a bar of 9% and 39% for predicting no change", "least_change_taken_as_resolved": "26%"}, "mean bond length": {"bar": "missed, with an error in a change of 2.7% among films, against a bar of 2% and 22% for predicting no change", "least_change_taken_as_resolved": "4%"}, "mean coordination number": {"bar": "missed, with an error in a change of 13% (15% among films), against a bar of 10% and 69% for predicting no change", "least_change_taken_as_resolved": "17%"}}}, "known_limit": "In the comparison with measurements, five of nine films with much La or Zr had a calculated κ of 1.6 to 1.8 times the measured one, though two of LaLuO₃ had a third too little. So a rise in κ that comes from adding either may not be real.", "atoms_in_the_cell": {"Al": 5, "O": 65, "Ta": 5, "Y": 2, "Zr": 21}, "density_g_per_cm3": 5.678, "youngs_modulus_gpa": 136.255, "mean_coordination": 6.091, "mean_bond_length_angstrom": 2.075, "formation_energy_ev_per_atom": -3.536, "static_dielectric_constant": 19.889, "refractive_index": 2.104, "tauc_gap_ev": 5.263, "bulk_modulus_gpa": 128.858, "shear_modulus_gpa": 51.465, "electronic_dielectric_constant": 4.281, "hse06_gap_between_levels_at_gamma_ev": 5.215, "failures": [], "structure_from_the_learned_potential": {"cubic_cell_side_angstrom": 10.707, "positions_angstrom": {"Al": [[1.923, 3.714, 3.925], [9.502, 6.414, 10.581], [2.715, 8.057, 10.468], [0.812, 5.329, 1.631], [7.593, 9.191, 1.346]], "O": [[4.26, 8.699, 3.422], [5.32, 8.296, 6.418], [3.098, 7.647, 1.456], [4.115, 0.322, 6.825], [1.314, 7.629, 3.605], [9.802, 4.842, 9.79], [1.847, 2.052, 0.722], [0.47, 9.819, 7.268], [9.454, 6.472, 3.515], [10.23, 9.188, 4.576], [9.331, 10.324, 9.047], [9.557, 3.18, 6.716], [8.3, 8.556, 6.802], [8.239, 8.903, 2.979], [1.379, 2.126, 3.464], [1.865, 6.862, 9.448], [7.122, 8.939, 10.343], [7.308, 5.206, 5.101], [6.338, 2.732, 4.515], [10.427, 3.942, 1.652], [3.432, 3.596, 4.808], [7.176, 7.711, 4.805], [5.012, 2.428, 1.732], [6.157, 7.93, 1.665], [3.511, 0.009, 1.428], [4.403, 8.702, 10.389], [3.678, 0.88, 9.187], [6.413, 10.56, 4.779], [0.343, 7.051, 6.632], [9.381, 9.271, 0.905], [8.018, 6.549, 0.76], [5.589, 5.515, 1.11], [9.495, 7.632, 9.292], [6.68, 10.58, 8.011], [0.88, 10.014, 2.074], [2.382, 10.093, 4.905], [7.039, 2.77, 7.197], [4.23, 0.741, 3.815], [0.059, 6.81, 1.098], [4.948, 5.695, 3.871], [8.279, 1.212, 3.432], [8.549, 5.76, 7.193], [7.607, 3.298, 1.708], [4.327, 6.325, 9.326], [5.473, 5.728, 6.795], [6.773, 7.432, 8.425], [6.236, 10.414, 1.721], [0.798, 1.015, 9.311], [1.069, 4.241, 5.377], [1.617, 4.762, 0.196], [9.913, 1.532, 0.953], [1.546, 9.318, 9.923], [8.9, 0.584, 6.117], [2.659, 8.691, 7.471], [6.922, 4.821, 9.568], [9.324, 3.485, 4.083], [1.424, 1.553, 6.874], [2.024, 5.118, 2.87], [2.82, 5.317, 7.466], [3.021, 7.171, 5.399], [9.409, 2.432, 9.133], [4.379, 3.085, 7.072], [1.679, 3.538, 8.741], [5.858, 2.069, 9.879], [4.009, 3.797, 10.277]], "Ta": [[9.174, 2.619, 2.379], [4.633, 9.13, 1.556], [7.806, 9.256, 8.6], [2.815, 5.028, 9.439], [7.052, 6.828, 6.487]], "Y": [[7.185, 6.341, 3.015], [9.869, 5.319, 5.369]], "Zr": [[2.348, 0.003, 7.948], [3.282, 6.778, 3.426], [10.23, 8.215, 2.672], [4.557, 9.849, 5.267], [6.006, 1.281, 3.099], [10.171, 1.158, 7.689], [5.466, 1.57, 8.007], [8.23, 9.553, 4.943], [3.707, 1.773, 0.25], [6.216, 6.878, 10.389], [0.344, 3.041, 10.352], [8.418, 4.072, 8.386], [0.454, 8.041, 8.37], [6.056, 3.759, 0.378], [1.264, 8.474, 5.456], [2.242, 0.428, 3.145], [8.182, 2.351, 5.44], [5.299, 4.258, 5.348], [0.082, 10.503, 0.23], [3.938, 7.092, 7.31], [2.372, 3.388, 6.717]]}}, "structure_relaxed_by_dft": {"cubic_cell_side_angstrom": 10.687, "positions_angstrom": {"Al": [[1.915, 3.702, 3.926], [9.471, 6.374, 10.556], [2.889, 7.923, 10.242], [0.748, 5.294, 1.667], [7.599, 9.209, 1.349]], "O": [[4.197, 8.72, 3.378], [5.325, 8.264, 6.375], [3.187, 7.628, 1.336], [4.145, 0.247, 6.851], [1.347, 7.634, 3.555], [9.735, 4.792, 9.786], [1.813, 2.041, 0.729], [0.519, 9.818, 7.194], [9.465, 6.444, 3.518], [10.219, 9.169, 4.558], [9.433, 10.187, 8.996], [9.54, 3.171, 6.714], [8.296, 8.521, 6.783], [8.234, 8.854, 2.965], [1.322, 2.127, 3.464], [1.669, 6.798, 9.446], [7.163, 8.894, 10.339], [7.292, 5.212, 5.109], [6.348, 2.746, 4.487], [10.341, 3.917, 1.651], [3.424, 3.572, 4.792], [7.162, 7.708, 4.785], [4.959, 2.494, 1.759], [6.149, 7.956, 1.661], [3.532, 0.088, 1.441], [4.45, 8.872, 10.316], [3.65, 0.992, 9.151], [6.412, 10.564, 4.778], [0.33, 7.057, 6.625], [9.4, 9.269, 0.916], [8.003, 6.507, 0.787], [5.559, 5.538, 1.139], [9.412, 7.572, 9.265], [6.732, 10.584, 8.055], [0.94, 9.981, 2.069], [2.392, 10.084, 4.914], [7.011, 2.773, 7.179], [4.234, 0.771, 3.822], [0.03, 6.773, 1.099], [4.925, 5.704, 3.893], [8.288, 1.145, 3.471], [8.523, 5.74, 7.206], [7.567, 3.174, 1.724], [4.099, 6.562, 9.412], [5.471, 5.695, 6.826], [6.73, 7.431, 8.409], [6.264, 10.44, 1.694], [0.812, 1.007, 9.301], [1.071, 4.226, 5.385], [1.558, 4.703, 0.242], [9.9, 1.48, 0.947], [1.645, 9.279, 9.851], [8.889, 0.564, 6.123], [2.646, 8.617, 7.508], [6.873, 4.858, 9.555], [9.288, 3.46, 4.087], [1.452, 1.537, 6.878], [1.999, 5.105, 2.87], [2.853, 5.274, 7.47], [3.013, 7.162, 5.356], [9.351, 2.369, 9.108], [4.382, 3.044, 7.029], [1.594, 3.56, 8.719], [5.834, 2.106, 9.885], [3.993, 3.885, 10.246]], "Ta": [[9.169, 2.546, 2.4], [4.621, 9.162, 1.5], [7.828, 9.202, 8.591], [2.697, 5.034, 9.446], [7.044, 6.809, 6.465]], "Y": [[7.179, 6.345, 3.015], [9.853, 5.3, 5.385]], "Zr": [[2.372, 10.651, 7.967], [3.283, 6.781, 3.338], [10.23, 8.196, 2.645], [4.566, 9.83, 5.228], [6.005, 1.311, 3.07], [10.191, 1.135, 7.65], [5.453, 1.548, 8.01], [8.226, 9.539, 4.917], [3.682, 1.834, 0.26], [6.227, 6.878, 10.387], [0.286, 3.004, 10.345], [8.374, 4.037, 8.372], [0.393, 8.066, 8.361], [6.043, 3.778, 0.411], [1.261, 8.459, 5.437], [2.249, 0.442, 3.161], [8.165, 2.328, 5.444], [5.29, 4.241, 5.346], [0.168, 10.455, 0.222], [3.917, 7.055, 7.208], [2.375, 3.367, 6.717]]}}, "run_times": ["melt and quench on the learned potential PET-MAD-S 1.6 (with VASP's single points, to correct its pressure), 6 runs (97 to 103 atoms): 3,874 to 10,172 s each on 4 vCPUs (AMD EPYC, Intel Xeon).", "r²SCAN+rVV10 relaxation in VASP, 6 runs (97 to 103 atoms): 272 to 716 s each on 16 vCPUs (AMD EPYC).", "r²SCAN response to a field in VASP, 4 runs (97 to 103 atoms): 1,922 to 2,633 s each on 16 vCPUs (AMD EPYC).", "r²SCAN+rVV10 force constants in VASP, 4 runs (97 to 103 atoms): 482 to 730 s each on 16 vCPUs (AMD EPYC).", "r²SCAN+rVV10 elastic constants in VASP, 6 runs (97 to 103 atoms): 677 to 1,490 s each on 16 vCPUs (AMD EPYC, Intel Xeon).", "HSE06 levels in VASP, 4 runs (97 to 103 atoms): 185 to 313 s each on 16 vCPUs (AMD EPYC, Intel Xeon).", "r²SCAN optical spectrum in VASP, 4 runs (97 to 103 atoms): 565 to 1,665 s each on 16 vCPUs (AMD EPYC)."]}